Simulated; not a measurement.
{"formula": "Li5Cu4P6", "space_group": "Immm", "property": "plasma frequency and Fermi velocity", "method": {"name": "r²SCAN", "program": "The DFT code and BoltzTraP2 26.3.1", "known_error": "In our tests on 28 metals, its plasma frequencies missed the measured ones by 13% in the median and were mostly too high, most of all in the magnets Fe and FeSn, at 1.7 and 2.6 times the measured."}, "notes": ["BoltzTraP2 interpolated the bands from 1151 irreducible k-points. The sums over the Fermi surface are at 300 K, without spin–orbit coupling. The plasma frequency is Drude's, unscreened. All electrons are taken to have one mean free path λ, which isn't calculated. Correlations that make electrons heavier are left out."], "values": {"plasma_frequency_eV": 4.02, "rms_fermi_velocity_1e5_m_per_s": 6.39, "resistivity_times_mean_free_path_1e-16_ohm_m2": 20.1, "lowest_plasma_frequency_eV": 3.64, "highest_plasma_frequency_eV": 4.58, "resistivity_times_mean_free_path_along_best_axis_1e-16_ohm_m2": 15.5, "resistivity_times_mean_free_path_along_worst_axis_1e-16_ohm_m2": 24.2}, "structure": {"cell": {"a": 3.851, "b": 8.664, "c": 12.643}, "sites": [["Li", "2a", 0, 0, 0], ["Li", "4h", 0, 0.1735, 0.5], ["Li", "4i", 0, 0, 0.2791], ["Cu", "8l", 0, 0.2674, 0.1736], ["P", "4j", 0.5, 0, 0.4144], ["P", "8l", 0, 0.3753, 0.3501]], "relaxed_in": "r²SCAN", "starting_structure": "a calculated one from the Materials Project"}, "ground_state": {"method": "r²SCAN", "program": "dft", "energy_above_hull_meV_per_atom": 0, "magnetic_order": "none"}, "notes_on_the_results": {"notes": ["The plasma frequency is 4.58 eV along a, 3.77 along c and 3.64 along b, with a root mean square of 4.02. On their own k-mesh, these sums have 0.21 states per eV and atom at the Fermi level.", "The resistivity times λ is 15.5 × 10⁻¹⁶ Ω m² along a, 23.0 along c and 24.2 along b, with a harmonic mean of 20.1."]}, "run_times": {"this_property": ["r²SCAN single point with band energies, 7 runs (15 atoms, 288 k-points): from 5 s (bands at 76 k-points) to 61 s (bands at 1,151 k-points) on 16 vCPUs, summing to 3.0 min.", "BoltzTraP2, band interpolation and Boltzmann transport, 4 runs (15 atoms): from 4 s (4 bands, 76 irreducible k-points) to 11 s (5 bands, 1,151 irreducible k-points) on 4 vCPUs (Intel Xeon), summing to 25 s.", "Together these used 50 vCPU-minutes."]}}